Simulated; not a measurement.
{"formula": "HgHF3", "space_group": "P2_1/c", "property": "effective masses", "method": {"name": "r²SCAN without spin–orbit coupling or phonons, as the bare bands' conductivity masses, averaged over each edge's carriers at 300 K", "program": "The DFT code and BoltzTraP2 26.3.1", "known_error": "We have no test on bands as narrow as its holes', whose masses depend strongly on the functional, and whose real carriers often hop as small polarons, while in our tests the electrons' masses of 12 semiconductors were 8% off HSE06's."}, "notes": ["A carrier's mass is the harmonic mean over directions.", "The distance to the next band is the least at one k-point, among the states within 0.1 eV of the edge.", "Spin–orbit coupling on its heavy atoms can change the masses markedly.", "Coordinates of k are in the reciprocal axes of the conventional cell.", "The remaining notes are on the crystal's structure and ground state.", "The gap of a halide in r²SCAN is typically 25 to 35% too narrow, by our tests.", "With spin–orbit coupling a gap in r²SCAN is usually too narrow, so it needn't be nearer the real one than the gap without."], "values": {"electron_mass_mₑ": 0.44, "electron_masses_by_direction_mₑ": {"along c": 0.36, "along b": 0.46, "normal to the bc plane": 0.55}, "electron_density_of_states_mass_mₑ": 0.44, "effective_density_of_conduction_states_at_300_K_per_cm3": 7.4e+18, "conduction_bottom_at": "Γ", "distance_to_the_next_conduction_band_eV": 2.64, "hole_mass_mₑ": 4.9, "hole_masses_by_direction_mₑ": {"at 3° from c": 2.3, "along b": 7.1, "at 3° from the normal to the bc plane": 30}, "hole_density_of_states_mass_mₑ": 8.6, "effective_density_of_valence_states_at_300_K_per_cm3": 6.4e+20, "valence_top_at": "near k = (0.33, 0, −0.08)", "distance_to_the_next_valence_band_eV": 0.03}, "structure": {"cell": {"a": 5.149, "b": 6.258, "c": 8.318, "beta": 112.64}, "sites": [["Hg", "4e", 0.1434, 0.1472, 0.2091], ["H", "4e", 0.2961, 0.5583, 0.0784], ["F", "4e", 0.1273, 0.1535, 0.9341], ["F", "4e", 0.2263, 0.6098, 0.9228], ["F", "4e", 0.3679, 0.5207, 0.2117]], "relaxed_in": "r²SCAN", "starting_structure": "a calculated one from the Alexandria database"}, "ground_state": {"method": "r²SCAN", "program": "dft", "energy_above_hull_meV_per_atom": 23, "magnetic_order": "none"}, "run_times": {"this_property": ["r²SCAN single point with band energies, 6 runs (20 atoms, 40 k-points): from 10 s (bands at 70 k-points) to 45 s (bands at 320 k-points) on 16 vCPUs (Intel Xeon), summing to 2.5 min.", "r²SCAN single point with band energies (20 atoms, 40 k-points, bands at 1 k-point): 13 s on 4 vCPUs (Intel Xeon).", "BoltzTraP2, band interpolation and Boltzmann transport (20 atoms, 5 bands, 659 irreducible k-points): 30 s on 4 vCPUs (AMD EPYC).", "Together these used 43 vCPU-minutes."]}}